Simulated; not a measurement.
{"property": "hyperfine couplings of a paramagnetic defect, as ESR and ENDOR would see them", "host": "monoclinic HfO₂", "formula": "HfO2", "defect": "Mg on a site of Hf next to an interstitial Cu", "symbol": "Mg_Hf–Cu_i", "charge": 2, "spin_S": "1/2", "method": "Every coupling is calculated by DFT, and not measured, in the plane-wave PAW program VASP 6.6.1 (a patched build), with the tensors as in Szász, Hornos, Marsman and Gali (Phys. Rev. B 88, 075202). Each is under its method's name: the screened hybrid HSE06; DD-PBE0, an unscreened hybrid with a share of 1/ε∞ = 0.22 of exact exchange (with ε∞ from r²SCAN in our DFT code); the meta-GGA r²SCAN; or the GGA PBEsol. With less exact exchange a trapped carrier tends to spread further. The cell has 144 sites, on r²SCAN's lattice from our DFT code, with the Γ point alone, a cutoff of 450 eV and the PAW files Cu_pv, Hf_sv, Mg_pv and O. The starting structure and the spin came from an earlier search over sites, shapes and spins, in r²SCAN and HSE06 in our DFT code. HSE06 relaxed it at that spin, aiming at forces under 0.05 eV/Å. Each method was then made self-consistent at that one structure and spin, from HSE06's orbitals. The contact term includes VASP's perturbative term for the core's polarisation at Cu and O, which VASP finds with a GGA's potential in every method. It leaves out the frozen core's polarisation at Hf and Mg. No quadrupole coupling is given for Hf, as the field gradient there depends too much on the PAW file or on spin–orbit coupling. The calculation is scalar-relativistic, with no spin–orbit coupling, and so has no g shift and no orbital term. It has no vibrations either. Nuclear spins, moments and abundances are from EasySpin's table, after Stone (IAEA INDC(NDS)-0658 and 0650).", "lab_check": "For transition-metal guests' own nuclei, the method missed its check against 28 measured couplings: HSE06's median error in a coupling's size was 39%, with 8 within 30%. DD-PBE0's was 39%, r²SCAN's 51% and PBEsol's 48%. Even the 16 d³ and d⁵ ions of V to Fe, which have little orbital moment, were all too small in size in HSE06, by 30 to 57%. The 5 d⁷ and d⁸ ions of Co, Ni and Cu, whose orbital term is left out, were all too large, by 15 to 216%. For nuclei other than transition-metal guests' own, the method passed its check against 73 measured couplings of 45 centres: HSE06's median error in a coupling's size was 7%, with 65 within 30%. DD-PBE0's was 7%, r²SCAN's 10% and PBEsol's 19%. HSE06's median error in 16 measured quadrupole couplings' sizes was 8%, and 58 of 71 centres had the point group of their source's model. Signs weren't checked, and many of the measured values were read from abstracts or from others' tables. Another 8 measured centres have no finished calculation.", "known_error": "In tests in HSE06 on a few centres, the largest coupling of the atom with the most spin changed by up to 7% in a cell twice as large (5 centres, in SiC, AlN, Si₃N₄ and HfO₂), by up to 3% with a higher cutoff and finer grids (9 centres), and by under 1% when relaxed further (10). In the first two of those tests, weaker couplings changed by up to 11% and 6%. All of those were at the Γ point. For five more centres in smaller cells of InGaZnO₄, In₂O₃ and ZnO, three of them at a mean-value point, the higher cutoff and finer grids changed none by over 4%. In narrower gaps the spin reaches further, and the errors are larger: for Se⁺ in Si, in PBEsol, 512 sites on a mesh changed the nearest Si's coupling by about 20%, and a weaker one by over a factor of two. Each PAW file was tested on a few small radicals or free ions, against all-electron X2C in PySCF in the same functional, with the coupling's operator by our own code. Each isotope below has VASP's error in a for the worst test with s-like spin, and for the worst with pure p or d spin, whose a comes from polarisation alone, where there was such a test. Those errors are percentages of the all-electron HSE06 value, and a positive one lies on the side away from zero. With p or d spin, much of r²SCAN's and PBEsol's difference from HSE06 in a is this error in the core's treatment, so b and the atoms' spins compare the functionals more fairly. The field gradients weren't tested in that way. Quadrupole couplings of B, Zn, Ga, Ge and In may be somewhat off. Searching 61 defects again, with three times the random moves, found a lower state at 7 of their 183 stable charges (4%).", "definitions": "Couplings are for H = S·A·I, with the state's whole spin S, and include the sign of the isotope's magnetic moment. The isotropic part a is the contact term. The axial part b is half of the dipolar principal value of largest size, so an axial tensor has a + 2b along its axis and a − b across it. At g = 2, 28.0 MHz splits a line by 1 mT. Vzz is the electric field gradient's principal value of largest size, and η is |Vxx − Vyy|/|Vzz|. In the methods other than HSE06, b and Vzz are from the principal values whose axes lie nearest to HSE06's. An atom's spin is the net spin, in electrons, of all the space that is nearer to it than to any other atom, so a vacancy's is shared among its neighbours. The parts by angular momentum are those within its PAW sphere, which misses much of a diffuse orbital and can take in some of a neighbour's. Places are in Å from the defect's middle. They and the axes are in the Cartesian frame of the primitive cell below. A small v is a vacancy.", "structure_in_HSE06": {"in_words": "One Mg lies 0.37 Å from a 7-fold site of Hf, with 7 O at 2.02 to 2.44 Å and 1 Cu at 2.49 Å. One Cu lies between the sites, with 4 O at 1.81 to 1.84 Å, 1 Mg at 2.49 Å and 1 Hf at 2.65 Å. Those two atoms are 2.49 Å apart.", "atoms_as_element_x_y_z_spin": ["Mg 0.93 0.07 -0.83 0.00", "Cu -0.93 -0.07 0.83 0.00", "O -1.08 -0.88 -0.78 0.01", "O -0.53 1.52 0.06 0.05", "O -1.45 -1.62 1.65 0.00", "O -0.97 0.72 2.49 0.00", "O 1.81 -1.42 -1.86 0.00", "O 2.27 1.33 -1.68 0.00", "O -0.14 0.82 -2.53 0.81", "O 1.31 -1.30 0.81 0.00", "O 1.86 1.29 1.08 0.00", "Hf -2.92 -0.27 2.56 0.00", "O -3.36 1.18 1.05 0.00", "Hf 0.31 2.39 1.98 0.00", "Hf -2.31 -2.52 -0.18 0.00"]}, "spin_on_all_atoms_by_element": {"HSE06": {"Cu": 0.0, "Hf": -0.03, "Mg": 0.0, "O": 1.03}, "DD-PBE0": {"Cu": 0.0, "Hf": -0.03, "Mg": 0.0, "O": 1.03}, "r²SCAN": {"Cu": 0.0, "Hf": -0.04, "Mg": 0.0, "O": 1.03}, "PBEsol": {"Cu": 0.01, "Hf": -0.03, "Mg": 0.0, "O": 1.02}}, "isotopes": {"⁶³Cu": {"I": "3/2", "γ/2π_MHz/T": 11.3, "Q_barn": -0.22, "natural_abundance_percent": 69.17, "tests_on_radicals": {"with pure d spin": {"all_electron_a_in_HSE06_MHz": -367, "VASP's_error_percent": {"HSE06": -21, "r²SCAN": 2}}, "with s-like spin": {"all_electron_a_in_HSE06_MHz": 5937, "VASP's_error_percent": {"HSE06": 1, "r²SCAN": 1, "PBEsol": 3}}, "VASP's_error_in_b_in_HSE06_percent": 6}}, "²⁵Mg": {"I": "5/2", "γ/2π_MHz/T": -2.608, "Q_barn": 0.199, "natural_abundance_percent": 10.0, "tests_on_radicals": {"with s-like spin": {"all_electron_a_in_HSE06_MHz": -177, "VASP's_error_percent": {"HSE06": 0, "r²SCAN": -6, "PBEsol": 0}}, "VASP's_error_in_b_in_HSE06_percent": 1}}, "¹⁷O": {"I": "5/2", "γ/2π_MHz/T": -5.774, "Q_barn": -0.0256, "natural_abundance_percent": 0.038, "tests_on_radicals": {"with s-like spin": {"all_electron_a_in_HSE06_MHz": -275, "VASP's_error_percent": {"HSE06": 3, "r²SCAN": 15, "PBEsol": 6}}, "with pure p spin": {"all_electron_a_in_HSE06_MHz": -58.8, "VASP's_error_percent": {"HSE06": 5, "r²SCAN": 69, "PBEsol": 19}}, "VASP's_error_in_b_in_HSE06_percent": 2}}, "¹⁷⁷Hf": {"I": "7/2", "γ/2π_MHz/T": 1.728, "Q_barn": 3.37, "natural_abundance_percent": 18.6, "tests_on_radicals": {"with pure d spin": "none", "with s-like spin": {"all_electron_a_in_HSE06_MHz": 511, "VASP's_error_percent": {"HSE06": 10, "r²SCAN": 10, "PBEsol": 12}}, "VASP's_error_in_b_in_HSE06_percent": -7}}}, "about_the_shells": "No symmetry was imposed on the runs. The approximate point group has those of the crystal's operations that keep the nearby atoms within 0.07 Å (0.2 Å in a flexible network, if its bonds match), and the main spins and their couplings within 15%, in HSE06 or on a mesh if one was run. Spins and tensors are averaged over it, since the supercell and its k-point often have less symmetry than the defect. Where they split like nuclei by more than that, the group found is too low. A shell is the nuclei of one element that lie about as far from the defect's middle and whose principal values match within about 5% of the largest, by symmetry or by chance. Its values are their mean, and its place, neighbours and axis are those of one of them. Only the defect's own atoms, those with the most spin and the most strongly coupled are given, and none that lies nearly as close to the defect's image in the next cell. The values are for one frozen structure, whose spin can be gathered on fewer atoms than ESR finds. A real centre that hops or tunnels between like distortions shows their average, and one on another of the host's sites may differ.", "approximate_point_group": "C1", "shells": [{"nucleus": "⁶³Cu", "count": 1, "role": "the defect's own", "place_Å": "-0.93 -0.07 0.83", "from_the_nearest_atom_with_the_most_spin_Å": 3.57, "neighbours": "4 O at 1.81 to 1.84 Å, 1 Mg at 2.49 Å and 1 Hf at 2.65 Å", "spin_on_each_atom": {"HSE06": -0.002, "DD-PBE0": -0.001, "r²SCAN": 0.004, "PBEsol": 0.012}, "spin_in_its_sphere_in_HSE06": {"d": -0.001}, "isotropic_a_MHz": {"HSE06": -6.7, "DD-PBE0": -6.78, "r²SCAN": -10.7, "PBEsol": -11.0}, "core's_part_of_a_in_HSE06_MHz": 0.5, "axial_b_MHz": {"HSE06": -0.49, "DD-PBE0": -0.55, "r²SCAN": 1.02, "PBEsol": 3.15}, "principal_values_in_HSE06_MHz": [-7.68, -6.7, -5.73], "quadrupole_coupling_eQVzz/h_MHz": {"HSE06": 75.1, "DD-PBE0": 72.6, "r²SCAN": 58.8, "PBEsol": 54.8}, "η_in_HSE06": 0.04}, {"nucleus": "²⁵Mg", "count": 1, "role": "the defect's own", "place_Å": "0.93 0.07 -0.83", "from_the_nearest_atom_with_the_most_spin_Å": 2.15, "neighbours": "7 O at 2.02 to 2.44 Å and 1 Cu at 2.49 Å", "spin_on_each_atom": {"HSE06": -0.003, "DD-PBE0": -0.003, "r²SCAN": -0.003, "PBEsol": -0.001}, "spin_in_its_sphere_in_HSE06": {"s": -0.001, "p": -0.001}, "isotropic_a_MHz": {"HSE06": 2.06, "DD-PBE0": 2.05, "r²SCAN": 2.08, "PBEsol": 1.87}, "axial_b_MHz": {"HSE06": -0.31, "DD-PBE0": -0.31, "r²SCAN": -0.26, "PBEsol": -0.24}, "principal_values_in_HSE06_MHz": [2.38, 2.36, 1.44], "axis_of_b_in_HSE06": "0.50 -0.38 0.78", "quadrupole_coupling_eQVzz/h_MHz": {"HSE06": 5.92, "DD-PBE0": 5.83, "r²SCAN": 5.68, "PBEsol": 4.94}, "η_in_HSE06": 0.59}, {"nucleus": "¹⁷O", "count": 1, "role": "the one with the most spin in HSE06", "place_Å": "-0.14 0.82 -2.53", "neighbours": "2 Hf at 2.12 to 2.17 Å and 1 Mg at 2.15 Å", "spin_on_each_atom": {"HSE06": 0.81, "DD-PBE0": 0.791, "r²SCAN": 0.689, "PBEsol": 0.522}, "spin_in_its_sphere_in_HSE06": {"s": 0.011, "p": 0.646}, "isotropic_a_MHz": {"HSE06": -44.6, "DD-PBE0": -41.9, "r²SCAN": -82.8, "PBEsol": -19.8}, "core's_part_of_a_in_HSE06_MHz": 103, "axial_b_MHz": {"HSE06": -121, "DD-PBE0": -119, "r²SCAN": -105, "PBEsol": -77.5}, "principal_values_in_HSE06_MHz": [-288, 77.1, 76.6], "axis_of_b_in_HSE06": "-0.33 0.50 0.80", "quadrupole_coupling_eQVzz/h_MHz": {"HSE06": -14.6, "DD-PBE0": -14.2, "r²SCAN": -12.3, "PBEsol": -8.74}, "η_in_HSE06": 0.28}, {"nucleus": "¹⁷O", "count": 1, "place_Å": "0.31 1.59 -5.02", "from_the_nearest_atom_with_the_most_spin_Å": 2.64, "neighbours": "3 Hf at 2.05 to 2.14 Å", "spin_on_each_atom": {"HSE06": 0.077, "DD-PBE0": 0.084, "r²SCAN": 0.111, "PBEsol": 0.129}, "spin_in_its_sphere_in_HSE06": {"s": 0.002, "p": 0.07}, "isotropic_a_MHz": {"HSE06": -11.4, "DD-PBE0": -11.1, "r²SCAN": -18.0, "PBEsol": -8.86}, "core's_part_of_a_in_HSE06_MHz": 11.5, "axial_b_MHz": {"HSE06": -13.6, "DD-PBE0": -14.6, "r²SCAN": -18.6, "PBEsol": -20.2}, "principal_values_in_HSE06_MHz": [-38.7, 2.42, 2.0], "axis_of_b_in_HSE06": "-0.30 -0.58 0.76", "quadrupole_coupling_eQVzz/h_MHz": {"HSE06": -1.17, "DD-PBE0": -1.3, "r²SCAN": -1.82, "PBEsol": -1.98}, "η_in_HSE06": 0.84}, {"nucleus": "¹⁷O", "count": 1, "place_Å": "-0.53 1.52 0.06", "from_the_nearest_atom_with_the_most_spin_Å": 2.71, "neighbours": "1 Cu at 1.81 Å, 2 Hf at 2.17 to 2.27 Å and 1 Mg at 2.23 Å", "spin_on_each_atom": {"HSE06": 0.046, "DD-PBE0": 0.049, "r²SCAN": 0.064, "PBEsol": 0.071}, "spin_in_its_sphere_in_HSE06": {"s": 0.002, "p": 0.042}, "isotropic_a_MHz": {"HSE06": -15.1, "DD-PBE0": -14.9, "r²SCAN": -18.5, "PBEsol": -13.0}, "core's_part_of_a_in_HSE06_MHz": 6.97, "axial_b_MHz": {"HSE06": -8.2, "DD-PBE0": -8.65, "r²SCAN": -10.9, "PBEsol": -11.3}, "principal_values_in_HSE06_MHz": [-31.5, -7.31, -6.46], "axis_of_b_in_HSE06": "-0.20 0.17 0.96", "quadrupole_coupling_eQVzz/h_MHz": {"HSE06": -7.39, "DD-PBE0": -7.37, "r²SCAN": -7.09, "PBEsol": -6.84}, "η_in_HSE06": 0.12}, {"nucleus": "¹⁷O", "count": 1, "place_Å": "-0.63 -1.69 -3.45", "from_the_nearest_atom_with_the_most_spin_Å": 2.72, "neighbours": "3 Hf at 2.03 to 2.19 Å", "spin_on_each_atom": {"HSE06": 0.049, "DD-PBE0": 0.052, "r²SCAN": 0.064, "PBEsol": 0.072}, "spin_in_its_sphere_in_HSE06": {"s": 0.001, "p": 0.045}, "isotropic_a_MHz": {"HSE06": -8.97, "DD-PBE0": -8.65, "r²SCAN": -11.5, "PBEsol": -5.7}, "core's_part_of_a_in_HSE06_MHz": 7.37, "axial_b_MHz": {"HSE06": -8.81, "DD-PBE0": -9.28, "r²SCAN": -10.9, "PBEsol": -11.4}, "principal_values_in_HSE06_MHz": [-26.6, -0.35, 0.04], "axis_of_b_in_HSE06": "0.44 0.90 0.03", "quadrupole_coupling_eQVzz/h_MHz": {"HSE06": -0.87, "DD-PBE0": -0.86, "r²SCAN": -0.81, "PBEsol": -0.77}, "η_in_HSE06": 0.17}, {"nucleus": "¹⁷⁷Hf", "count": 1, "place_Å": "-1.93 -0.29 -2.79", "from_the_nearest_atom_with_the_most_spin_Å": 2.12, "neighbours": "7 O at 2.03 to 2.26 Å", "spin_on_each_atom": {"HSE06": -0.013, "DD-PBE0": -0.013, "r²SCAN": -0.014, "PBEsol": -0.01}, "spin_in_its_sphere_in_HSE06": {"s": -0.001, "p": -0.001, "d": -0.014}, "isotropic_a_MHz": {"HSE06": -20.8, "DD-PBE0": -20.2, "r²SCAN": -19.7, "PBEsol": -14.5}, "axial_b_MHz": {"HSE06": -0.67, "DD-PBE0": -0.63, "r²SCAN": -0.5, "PBEsol": -0.39}, "principal_values_in_HSE06_MHz": [-22.1, -20.6, -19.6], "axis_of_b_in_HSE06": "0.75 0.66 0.06"}, {"nucleus": "¹⁷⁷Hf", "count": 1, "place_Å": "1.17 2.40 -3.24", "from_the_nearest_atom_with_the_most_spin_Å": 2.17, "neighbours": "7 O at 2.06 to 2.18 Å", "spin_on_each_atom": {"HSE06": -0.011, "DD-PBE0": -0.011, "r²SCAN": -0.012, "PBEsol": -0.009}, "spin_in_its_sphere_in_HSE06": {"p": -0.001, "d": -0.011}, "isotropic_a_MHz": {"HSE06": -17.4, "DD-PBE0": -16.9, "r²SCAN": -17.0, "PBEsol": -13.5}, "axial_b_MHz": {"HSE06": -0.74, "DD-PBE0": -0.7, "r²SCAN": -0.56, "PBEsol": -0.33}, "principal_values_in_HSE06_MHz": [-18.8, -17.0, -16.2], "axis_of_b_in_HSE06": "0.65 0.61 -0.45"}], "agreement_between_methods": {"about": "Each is against HSE06. The overlap is 1 − Σ|s − s′|/Σ(|s| + |s′|) over all atoms, and is 1 where their spins are the same. The counts and the mean are over the shells above that have a principal value of 5 MHz or more in HSE06, and the mean is of the changes' sizes, in the principal value whose axis lies nearest to that of HSE06's largest. DD-PBE0 has nearly HSE06's share of exact exchange in this host, so their agreement is little test.", "DD-PBE0": {"overlap_of_the_atoms'_spins": 0.98, "shells_with_the_same_sign_of_a": "7 of 7", "same_strongest_shell": true, "mean_change_in_the_largest_principal_value_percent": 3}, "r²SCAN": {"overlap_of_the_atoms'_spins": 0.88, "shells_with_the_same_sign_of_a": "7 of 7", "same_strongest_shell": true, "mean_change_in_the_largest_principal_value_percent": 17}, "PBEsol": {"overlap_of_the_atoms'_spins": 0.72, "shells_with_the_same_sign_of_a": "7 of 7", "same_strongest_shell": true, "mean_change_in_the_largest_principal_value_percent": 26}}, "host_crystal": {"space_group": "P2_1/c", "primitive_cell_Å": ["5.1136 0.0000 -0.0068", "0.0000 5.1816 0.0000", "-0.8647 0.0000 5.2237"], "supercell_matrix": [[-1, 2, -1], [1, 2, 1], [2, -1, -1]], "nearest_image_Å": 12.4}, "run_times": ["a rough start in PBEsol or PBEsol+U, an HSE06 relaxation, and the couplings in HSE06 and then in the three other methods, in VASP (145 atoms): 9,781 s on 16 vCPUs (Intel Xeon)."]}